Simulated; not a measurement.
{"formula": "Ti2PdSn", "space_group": "P4/mmm", "property": "magnetic moments under pressure", "method": {"name": "r²SCAN, from cells of slightly less and more volume with the shape and atoms relaxed, at 0 K", "program": "dft", "known_error": "In our tests of r²SCAN on three strongly magnetic metals, the net moment's fall with pressure was within 12% of the measured one in two of them, but three times too small in YFe₂, and in 29 crystals whose d ln m/d ln V was 1 or more, another meta-GGA found no magnetic order in half, and typically differed by a factor of two in the rest."}, "notes": ["The values leave out spin–orbit coupling.", "The remaining notes are on the crystal's structure and ground state.", "r²SCAN can give a metal moments that are too large, or that the real one lacks, and can choose the wrong order."], "caution": "The crystal's structure or ground state is in some doubt; see the notes after the results.", "structure": {"cell": {"a": 4.026, "c": 4.261}, "sites": [["Ti", "2e", 0, 0.5, 0.5], ["Pd", "1a", 0, 0, 0], ["Sn", "1c", 0.5, 0.5, 0]], "relaxed_in": "r²SCAN", "starting_structure": "a calculated one from the Alexandria database"}, "values": {"log_moment_slope_with_log_volume": 0.54, "hydrostatic_bulk_modulus_GPa": 135}, "ground_state": {"method": "r²SCAN", "program": "dft", "energy_above_hull_meV_per_atom": 16, "magnetic_order": "ferromagnetic", "kind_of_order_is_decided_in_this_method": false}, "notes_on_the_results": {"notes": ["With 2% less and more volume (steps of 0.02 in ln V), and the shape and atoms relaxed, in the same magnetic order, the pressure changes by +2.81 and −2.57 GPa, which is a bulk modulus of 135 GPa. Each 1% of volume changes a by 0.37% and c by 0.27%.", "The integral of the spin density's size, which is 0.59 μB per atom, changes by −1.05% when squeezed and by +1.11% when stretched, so d ln m/d ln V is 0.54. The net moment changes by −0.019 and +0.020 μB per formula unit.", "The remaining notes are on the crystal's structure and ground state.", "Another structure of this formula, one from Alexandria in space group I4/mmm, lies 10 meV per atom below the crystal.", "The magnetic order is undecided, since the lowest states are too close to rank with confidence."]}, "run_times": {"this_property": ["r²SCAN relaxation in a fixed cell, 7 runs (4 atoms, 3,042 k-points, spin-polarised, 1 step): 14 to 22 s each on 16 vCPUs (Intel Xeon), summing to 2.0 min."]}}